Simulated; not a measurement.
{"material": "amorphous SiO₂/largely crystalline HfO₂ with an oxide layer of 50% In and 50% Li, at 3.6×10¹⁴ cations/cm²", "family": "thinner and thicker dipole layers between amorphous silica and largely crystalline hafnia", "design": {"dopant": "Li", "codopant": "In", "share": 50, "cations": 4}, "added_cations_1e14_per_cm2": {"In": 1.81, "Li": 1.81}, "method": "Learned potentials made this structure. NEP89 quenched the two films, and PET-MAD relaxed them, and then, with every mass set to 25 u, melted the middle of the stack at 5000 K, held it at 3200 K for 4.5 ps, cooled it to 1400 K in 9 ps and then to 100 K, and relaxed it. r²SCAN at 500 eV (PAW, Γ point, dipole correction) then relaxed it for up to 12 steps, towards 0.12 eV/Å. Atoms tagged 0 stayed where the potentials put them, and those tagged 2 moved as one body. The undoped stacks' and crystalline oxides' values were calculated beforehand in the DFT code, with the same PAW files. A threshold shift is the vacuum step of a blank, which is the same stack with a layer of HfO₂, less this stack's. The blank's layer has as many cations as this one. What HSE06 adds to the blank is taken from a blank with eight. No cell was tested for whether bonds still join the silica to the hafnia.", "check_against_measurements": "At this dose the method failed its check. With La, Al and Y, mean shifts from the blank were 0.165 V off, where predicting no shift gives 0.166, though the three came out in the measured order. From the stack with no layer, which wasn't the check's zero, they were 0.05 V off. The measured values were interpolated or scaled from other doses, and the other elements and quantities are unchecked at this one. No measured shift was compared for In. No measured shift was compared for Li.", "limits": "There is no silicon channel, gate metal or fixed charge, and the layer was put at the interface by hand. The potentials have no explicit long-range electrostatics. PET-MAD's energies favour large dipoles more than r²SCAN's do, so it probably exaggerates differences between layers. The slab's free faces can set its gap. The melt's height is fixed by an assumed volume for each oxide, which the added thickness mostly repeats.", "note": "This is one small glass. Its step scatters from glass to glass by 0.6 to 1.2 V, depending on the layer, so only the mean of many is a prediction. A state's shares are as the DFT code divides it among the atoms, and another division would give other shares.", "zero_of_the_shifts": "The blank only adds HfO₂ to HfO₂, which should shift nothing, yet its vacuum step lies 0.21 ± 0.05 V from that of the stack with no layer, for an unknown cause. So the zero of these shifts is unsure by about that much, and those from the blank were mostly more negative than the measured ones.", "threshold_shift_of_all_cells_V": {"mean": -0.477, "standard_error": 0.083, "cells": 128, "mean_from_the_stack_with_no_layer": -0.264}, "r2SCAN": {"vacuum_step_hafnia_less_silica_eV": -3.18, "slab_gap_eV": 2.217, "highest_filled_state_shares": {"O": 0.93, "Si": 0.04, "Hf": 0.0, "Li": 0.03, "In": 0.0}, "lowest_empty_state_shares": {"O": 0.48, "Si": 0.01, "Hf": 0.28, "Li": 0.01, "In": 0.22}, "threshold_shift_V": 2.06, "largest_force_left_eV_per_angstrom": 0.053, "dopants": {"In": {"effective_coordination_number": 4.21, "oxygen_bond_angstrom": 2.066, "share_of_its_oxygens_on_Si": 0.22, "share_of_its_oxygens_on_Hf": 0.78}, "Li": {"effective_coordination_number": 2.39, "oxygen_bond_angstrom": 1.807, "share_of_its_oxygens_on_Si": 0.4, "share_of_its_oxygens_on_Hf": 0.8}}, "Si_O_Si_bridges": 41, "oxygens_on_one_Si": 14, "O_O_bonds": 0}, "HSE06_on_that_structure": {"vacuum_step_hafnia_less_silica_eV": -3.347, "slab_gap_eV": 3.288}, "structure_from_the_learned_potentials": {"cell_angstrom": [10.5, 10.5, 27.0], "elements": "O O O O Si O O Si O O O Si O O Si O O Si O O O O O O O O O O Si O Si O Si O O Si O Si O O O O Si O Si O O Si O O Si Si Si O O Si O O O O O Si Si O Si Si O Si Si Si O O O O O O O O O O O Hf Hf O Hf Hf O O O O O O O O O O O O O Hf O Hf O Hf O O O Hf O O O O Hf O O O O O Hf O Hf O Hf Hf Hf Hf Hf Hf Hf Hf O O O Hf Hf O O Hf O O O Hf O Hf O Li Li In In O O O", "tags": "10111101010011110011001101001001100010001001010101010111000000010100100111211111222121211122212122222212121112221111221211211111212212222222111211111111", "positions_angstrom": [[0.889, 1.738, 9.793], [8.316, 8.392, 5.215], [9.451, 1.851, 11.724], [10.214, 9.184, 15.986], [10.46, 2.698, 10.716], [8.249, 5.337, 12.186], [6.318, 6.711, 5.036], [8.565, 0.864, 12.681], [1.421, 1.264, 5.29], [5.476, 1.386, 10.072], [6.534, 1.057, 5.715], [5.37, 5.598, 5.728], [3.665, 9.907, 9.894], [4.11, 5.132, 9.442], [7.42, 9.13, 10.814], [0.98, 5.714, 12.946], [9.181, 1.003, 5.356], [1.27, 0.757, 8.587], [6.056, 9.272, 10.009], [7.349, 1.716, 13.441], [0.269, 9.429, 5.491], [5.67, 9.144, 5.523], [7.623, 7.732, 11.642], [3.204, 7.538, 8.694], [2.613, 5.385, 7.331], [6.315, 5.947, 10.372], [7.86, 4.992, 7.892], [8.038, 2.604, 7.073], [4.856, 5.4, 10.842], [3.978, 0.631, 5.491], [2.709, 4.539, 5.947], [8.94, 6.186, 9.799], [2.565, 8.766, 9.615], [3.137, 3.019, 6.244], [5.168, 0.045, 7.788], [8.206, 8.943, 8.115], [1.327, 9.678, 9.056], [0.126, 0.5, 5.874], [1.202, 4.577, 5.355], [2.591, 0.856, 7.66], [5.131, 4.183, 11.884], [9.595, 8.329, 7.537], [6.825, 8.054, 5.798], [3.908, 6.281, 11.884], [2.78, 1.459, 6.159], [0.911, 8.677, 13.698], [8.992, 4.563, 5.553], [7.797, 6.258, 10.938], [10.44, 6.802, 5.562], [7.062, 2.042, 15.984], [10.389, 5.257, 6.036], [9.993, 9.082, 14.373], [3.793, 6.082, 8.172], [7.723, 10.33, 11.809], [9.588, 3.674, 9.727], [6.176, 1.796, 14.599], [3.939, 5.173, 5.059], [8.042, 10.459, 7.55], [7.034, 8.044, 7.427], [0.086, 0.824, 7.486], [4.993, 6.322, 7.129], [9.786, 8.22, 5.921], [7.77, 4.099, 6.543], [8.542, 9.024, 9.67], [9.235, 4.966, 8.762], [5.097, 0.018, 9.435], [6.305, 4.276, 5.884], [5.329, 0.082, 6.166], [1.295, 4.128, 13.084], [7.97, 1.132, 6.438], [10.423, 5.112, 7.67], [8.908, 7.899, 14.195], [4.585, 3.093, 17.266], [1.843, 3.449, 17.798], [5.786, 7.074, 21.909], [9.698, 6.957, 18.353], [7.376, 3.459, 17.954], [9.786, 1.862, 16.514], [4.484, 0.014, 18.257], [4.365, 8.771, 16.211], [8.548, 1.822, 20.147], [1.828, 8.819, 21.536], [4.414, 0.071, 20.436], [5.366, 3.251, 14.53], [9.662, 3.572, 20.436], [8.382, 5.305, 17.98], [5.826, 5.317, 19.953], [2.784, 3.99, 13.838], [7.122, 10.312, 17.653], [9.848, 3.749, 18.437], [8.227, 7.068, 21.962], [2.976, 0.07, 21.96], [3.299, 5.321, 20.148], [9.448, 0.031, 13.77], [0.535, 7.072, 21.908], [5.1, 0.644, 14.831], [5.786, 3.57, 21.911], [0.578, 8.818, 19.951], [2.976, 3.57, 21.964], [1.827, 5.32, 21.536], [8.227, 0.07, 21.96], [7.08, 8.819, 21.537], [1.74, 7.312, 17.55], [1.828, 1.818, 21.536], [1.797, 10.288, 17.607], [0.576, 5.321, 19.95], [9.794, 0.216, 18.363], [0.415, 8.828, 17.754], [4.511, 5.222, 15.814], [3.299, 1.822, 20.147], [8.55, 8.82, 20.147], [8.547, 5.321, 20.146], [7.913, 6.237, 13.89], [2.043, 8.11, 10.994], [3.306, 6.936, 14.333], [6.862, 5.933, 17.011], [8.227, 3.572, 21.963], [5.826, 1.812, 19.954], [3.467, 6.918, 16.41], [0.576, 1.811, 19.952], [6.169, 4.096, 16.359], [2.24, 1.701, 15.991], [7.079, 1.818, 21.538], [5.612, 8.963, 17.849], [4.51, 5.224, 13.598], [0.842, 5.291, 17.785], [3.051, 3.561, 16.025], [2.056, 7.342, 12.77], [4.413, 3.571, 20.44], [8.157, 1.475, 17.691], [2.976, 7.07, 21.961], [5.827, 8.818, 19.953], [2.081, 5.308, 16.213], [9.664, 0.071, 20.434], [7.079, 5.32, 21.538], [3.299, 8.82, 20.146], [0.536, 3.572, 21.906], [4.414, 7.072, 20.437], [5.786, 0.071, 21.909], [0.535, 0.07, 21.908], [1.067, 3.507, 11.596], [0.914, 1.621, 17.721], [0.38, 3.243, 14.046], [9.664, 7.071, 20.434], [9.803, 5.234, 16.473], [5.793, 2.543, 11.28], [5.292, 1.676, 18.148], [9.424, 3.478, 15.299], [3.555, 0.156, 16.185], [7.743, 4.506, 14.946], [6.042, 6.442, 13.861], [4.559, 7.204, 18.223]]}, "structure_after_r2SCAN": {"cell_angstrom": [10.5, 10.5, 27.0], "elements": "O O O O Si O O Si O O O Si O O Si O O Si O O O O O O O O O O Si O Si O Si O O Si O Si O O O O Si O Si O O Si O O Si Si Si O O Si O O O O O Si Si O Si Si O Si Si Si O O O O O O O O O O O Hf Hf O Hf Hf O O O O O O O O O O O O O Hf O Hf O Hf O O O Hf O O O O Hf O O O O O Hf O Hf O Hf Hf Hf Hf Hf Hf Hf Hf O O O Hf Hf O O Hf O O O Hf O Hf O Li Li In In O O O", "tags": "10111101010011110011001101001001100010001001010101010111000000010100100111211111222121211122212122222212121112221111221211211111212212222222111211111111", "positions_angstrom": [[0.939, 1.769, 9.795], [8.316, 8.392, 5.215], [9.553, 1.975, 11.741], [10.449, 9.447, 15.943], [10.562, 2.778, 10.715], [8.292, 5.439, 12.149], [6.318, 6.711, 5.036], [8.65, 1.014, 12.684], [1.421, 1.264, 5.29], [5.408, 1.431, 10.064], [6.534, 1.057, 5.715], [5.37, 5.598, 5.728], [3.677, 9.88, 9.883], [4.152, 5.181, 9.467], [7.477, 9.235, 10.852], [1.074, 5.829, 12.94], [9.181, 1.003, 5.356], [1.27, 0.757, 8.587], [6.081, 9.363, 10.106], [7.471, 1.903, 13.446], [0.269, 9.429, 5.491], [5.67, 9.144, 5.523], [7.742, 7.824, 11.685], [3.205, 7.543, 8.67], [2.613, 5.385, 7.331], [6.365, 6.151, 10.333], [7.86, 4.992, 7.892], [8.038, 2.604, 7.073], [4.928, 5.573, 10.816], [3.978, 0.631, 5.491], [2.709, 4.539, 5.947], [8.984, 6.242, 9.752], [2.563, 8.767, 9.572], [3.137, 3.019, 6.244], [5.168, 0.045, 7.788], [8.206, 8.943, 8.115], [1.32, 9.686, 9.049], [0.126, 0.5, 5.874], [1.202, 4.577, 5.355], [2.591, 0.856, 7.66], [5.241, 4.384, 11.881], [9.595, 8.329, 7.537], [6.825, 8.054, 5.798], [4.003, 6.476, 11.855], [2.78, 1.459, 6.159], [0.98, 8.84, 13.615], [8.992, 4.563, 5.553], [7.866, 6.361, 10.897], [10.44, 6.802, 5.562], [7.224, 2.337, 15.987], [10.389, 5.257, 6.036], [10.118, 9.293, 14.355], [3.793, 6.082, 8.172], [7.829, 10.44, 11.833], [9.638, 3.725, 9.757], [6.329, 2.058, 14.611], [3.939, 5.173, 5.059], [8.042, 10.459, 7.55], [7.034, 8.044, 7.427], [0.086, 0.824, 7.486], [4.993, 6.322, 7.129], [9.786, 8.22, 5.921], [7.77, 4.099, 6.543], [8.545, 9.059, 9.672], [9.235, 4.966, 8.762], [5.092, 0.043, 9.433], [6.305, 4.276, 5.884], [5.329, 0.082, 6.166], [1.448, 4.251, 13.062], [7.97, 1.132, 6.438], [10.423, 5.112, 7.67], [8.995, 8.14, 14.275], [4.79, 3.447, 17.328], [2.041, 3.731, 17.74], [6.062, 7.369, 21.856], [9.946, 7.252, 18.303], [7.612, 3.779, 17.918], [9.961, 2.169, 16.475], [4.729, 0.284, 18.208], [4.597, 9.021, 16.151], [8.825, 2.117, 20.093], [2.105, 9.114, 21.482], [4.691, 0.366, 20.382], [5.511, 3.51, 14.56], [9.938, 3.868, 20.382], [8.613, 5.605, 17.925], [6.103, 5.612, 19.9], [2.951, 4.193, 13.803], [7.364, 10.596, 17.638], [10.087, 4.037, 18.395], [8.504, 7.364, 21.908], [3.252, 0.365, 21.906], [3.576, 5.616, 20.094], [9.55, 0.23, 13.788], [0.811, 7.367, 21.854], [5.26, 0.911, 14.864], [6.062, 3.865, 21.857], [0.854, 9.114, 19.897], [3.253, 3.865, 21.91], [2.104, 5.615, 21.482], [8.504, 0.365, 21.906], [7.357, 9.114, 21.483], [1.962, 7.603, 17.48], [2.105, 2.113, 21.482], [2.012, 10.57, 17.576], [0.853, 5.616, 19.896], [10.027, 0.507, 18.315], [0.635, 9.107, 17.706], [4.702, 5.5, 15.78], [3.575, 2.116, 20.093], [8.827, 9.114, 20.093], [8.824, 5.616, 20.092], [8.008, 6.524, 13.767], [2.01, 8.104, 10.934], [3.427, 7.187, 14.296], [7.073, 6.246, 16.995], [8.503, 3.867, 21.909], [6.103, 2.107, 19.9], [3.675, 7.19, 16.343], [0.852, 2.106, 19.898], [6.363, 4.412, 16.351], [2.449, 1.972, 15.975], [7.355, 2.113, 21.484], [5.854, 9.231, 17.772], [4.65, 5.467, 13.568], [1.057, 5.583, 17.708], [3.269, 3.821, 16.01], [2.121, 7.475, 12.74], [4.69, 3.866, 20.386], [8.368, 1.775, 17.665], [3.253, 7.365, 21.907], [6.103, 9.113, 19.899], [2.294, 5.573, 16.163], [9.941, 0.366, 20.381], [7.356, 5.615, 21.484], [3.575, 9.115, 20.092], [0.812, 3.867, 21.852], [4.69, 7.367, 20.383], [6.063, 0.366, 21.855], [0.812, 0.366, 21.854], [1.182, 3.591, 11.592], [1.11, 1.918, 17.649], [0.594, 3.381, 14.096], [9.941, 7.366, 20.38], [10.01, 5.495, 16.414], [5.632, 2.685, 11.188], [5.506, 1.961, 18.085], [9.559, 3.762, 15.21], [3.72, 0.383, 16.159], [7.891, 4.816, 14.893], [6.145, 6.719, 13.852], [4.791, 7.497, 18.189]]}, "run_times": ["melt and quench of 2 cells with the learned potential PET-MAD, 64 runs (152 atoms): 3,425 to 6,943 s each on 4 vCPUs (AMD EPYC, Intel Xeon).", "r²SCAN relaxation, 128 runs (152 atoms): 103 to 882 s each on 16 vCPUs (AMD EPYC, Intel Xeon).", "HSE06 single point, 4 runs (152 atoms): 341 to 690 s each on 16 vCPUs (AMD EPYC, Intel Xeon)."]}